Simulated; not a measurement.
{"material": "amorphous Ga₀.₈Al₀.₂O₀.₉₁N₀.₃₉ on 4H-SiC", "family": "amorphous insulators on GaN and silicon carbide", "design": {"channel": "4H-SiC", "host": "Ga", "guest": "Al", "share": 0.2, "nitrogen": 0.3}, "what": "one periodic stack of amorphous Ga₀.₈Al₀.₂O₀.₉₁N₀.₃₉ and 4H-SiC(0001), with two interfaces", "formula": "Al11Ga44C120H24N25O57Si120", "method": "Quenched from the melt with the learned potential PET-MAD, and partly relaxed in r²SCAN with the channel's inner planes held. The barriers use this stack's line-up, HSE06 edges for the channel, and dielectric-dependent PBE0 edges for the vibrating glass. The channel is two mirrored halves, whose backs are capped with hydrogen and face each other across a gap.", "check_against_measurements": {"summary": "Barriers for holes were compared with 18 photoemission values from three groups, mostly of simple oxides on GaN. A change of insulator within one group's values was 0.63 eV off, against 1.03 eV for predicting no change, but among the metal oxides alone it was hardly better than predicting no change. Barriers for electrons failed the same check (1.6 eV off, no better than no change), and oxynitrides, the interface's own dipole and the other properties are unchecked.", "properties": {"barrier for holes": {"bar": "missed, with an error in a change of 0.63 eV, where 0.5 was allowed and predicting no change gives 1.03", "least_change_taken_as_resolved": "0.65 eV"}}, "failed": {"barrier for electrons": "an error in a change of 1.63 eV, against a bar of 0.50 and 1.60 for predicting no change"}}, "known_limit": "Against 12 measured cases on GaN and SiC, ten of this method's conduction edges were within about 0.8 eV, as often high as low. MgO's was about 3 eV too low, and that of an oxide of Al and Ti 1.5 eV too high. So a change in the barrier for electrons between insulators was no better than predicting none.", "caveats": ["By our own rule, a cell is partly crystallised if its cations' strongest Bragg peak is over half a perfect crystal's. Glassy ones have 0.15 to 0.4 of it, and some lie between.", "The hybrid's gaps of these glasses can miss those of real films by about 2 eV either way. Silica's is 9.9 eV against a measured 8.9 (Afanas'ev and Stesmans, 2000), and MgO's barriers on GaN are 2.3 eV for holes and 0.1 for electrons, against a measured 1.2 and 2.8 (Supardan and colleagues, 2019)."], "quench_ps": 13.8, "partly_crystallised": false, "strongest_bragg_peak_of_the_cations": 0.302, "barriers_ev": {"electrons": -0.397, "holes": 1.17}, "r2scan_gap_at_one_k_point_ev": 1.736, "largest_force_left_ev_angstrom": 0.097, "structure_from_learned_potential": {"lattice_angstrom": [[9.228, 5.328, 0.0], [-9.228, 5.328, 0.0], [0.0, 0.0, 47.047]], "sites_fractional": [["Si", 0.0006, 0.5067, 0.5816], ["Si", 0.1696, 0.8393, 0.5812], ["Si", 0.0041, 0.0088, 0.5823], ["Si", 0.1703, 0.3416, 0.5824], ["Si", 0.334, 0.6724, 0.5819], ["Si", 0.3357, 0.1721, 0.583], ["Si", 0.5007, 0.5076, 0.5832], ["Si", 0.6677, 0.8379, 0.5833], ["Si", 0.5, 0.005, 0.5819], ["Si", 0.6693, 0.341, 0.5837], ["Si", 0.8389, 0.6728, 0.5813], ["Si", 0.8313, 0.1665, 0.5825], ["C", 0.1676, 0.6714, 0.5685], ["C", 0.3355, 0.005, 0.5688], ["C", 0.1699, 0.1736, 0.5689], ["C", 0.3355, 0.507, 0.5688], ["C", 0.5019, 0.8386, 0.5693], ["C", 0.5025, 0.3395, 0.5699], ["C", 0.6698, 0.6726, 0.5698], ["C", 0.8342, 0.0029, 0.5695], ["C", 0.6677, 0.1718, 0.5701], ["C", 0.834, 0.5037, 0.5685], ["C", 0.0034, 0.8407, 0.569], ["C", 0.9983, 0.3359, 0.57], ["Si", 0.1668, 0.6673, 0.5286], ["Si", 0.3338, 0.0009, 0.5288], ["Si", 0.1675, 0.1681, 0.5291], ["Si", 0.3338, 0.5009, 0.529], ["Si", 0.5003, 0.834, 0.529], ["Si", 0.5004, 0.3345, 0.5295], ["Si", 0.6669, 0.6675, 0.5293], ["Si", 0.8334, 0.0003, 0.5291], ["Si", 0.6669, 0.1678, 0.5292], ["Si", 0.8328, 0.5, 0.5287], ["Si", 0.0005, 0.8347, 0.5288], ["Si", 0.9994, 0.3333, 0.5292], ["C", 0.1667, 0.5, 0.5157], ["C", 0.3333, 0.8333, 0.5157], ["C", 0.1667, 1.0, 0.5157], ["C", 0.3333, 0.3333, 0.5157], ["C", 0.5, 0.6667, 0.5157], ["C", 0.5, 0.1667, 0.5157], ["C", 0.6667, 0.5, 0.5157], ["C", 0.8333, 0.8333, 0.5157], ["C", 0.6667, 1.0, 0.5157], ["C", 0.8333, 0.3333, 0.5157], ["C", 0.0, 0.6667, 0.5157], ["C", 0.0, 0.1667, 0.5157], ["Si", 0.1667, 0.5, 0.4754], ["Si", 0.3333, 0.8333, 0.4754], ["Si", 0.1667, 1.0, 0.4754], ["Si", 0.3333, 0.3333, 0.4754], ["Si", 0.5, 0.6667, 0.4754], ["Si", 0.5, 0.1667, 0.4754], ["Si", 0.6667, 0.5, 0.4754], ["Si", 0.8333, 0.8333, 0.4754], ["Si", 0.6667, 1.0, 0.4754], ["Si", 0.8333, 0.3333, 0.4754], ["Si", 0.0, 0.6667, 0.4754], ["Si", 0.0, 0.1667, 0.4754], ["C", 0.1667, 0.6667, 0.462], ["C", 0.3333, 0.0, 0.462], ["C", 0.1667, 0.1667, 0.462], ["C", 0.3333, 0.5, 0.462], ["C", 0.5, 0.8333, 0.462], ["C", 0.5, 0.3333, 0.462], ["C", 0.6667, 0.6667, 0.462], ["C", 0.8333, 0.0, 0.462], ["C", 0.6667, 0.1667, 0.462], ["C", 0.8333, 0.5, 0.462], ["C", 0.0, 0.8333, 0.462], ["C", 0.0, 0.3333, 0.462], ["Si", 0.1667, 0.6667, 0.4219], ["Si", 0.3333, 0.0, 0.4219], ["Si", 0.1667, 0.1667, 0.4219], ["Si", 0.3333, 0.5, 0.4219], ["Si", 0.5, 0.8333, 0.4219], ["Si", 0.5, 0.3333, 0.4219], ["Si", 0.6667, 0.6667, 0.4219], ["Si", 0.8333, 0.0, 0.4219], ["Si", 0.6667, 0.1667, 0.4219], ["Si", 0.8333, 0.5, 0.4219], ["Si", 0.0, 0.8333, 0.4219], ["Si", 0.0, 0.3333, 0.4219], ["C", 1.0, 0.5, 0.4087], ["C", 0.1667, 0.8333, 0.4087], ["C", 0.0, 0.0, 0.4087], ["C", 0.1667, 0.3333, 0.4087], ["C", 0.3333, 0.6667, 0.4087], ["C", 0.3333, 0.1667, 0.4087], ["C", 0.5, 0.5, 0.4087], ["C", 0.6667, 0.8333, 0.4087], ["C", 0.5, 1.0, 0.4087], ["C", 0.6667, 0.3333, 0.4087], ["C", 0.8333, 0.6667, 0.4087], ["C", 0.8333, 0.1667, 0.4087], ["Si", 1.0, 0.5, 0.3684], ["Si", 0.1667, 0.8333, 0.3684], ["Si", 0.0, 0.0, 0.3684], ["Si", 0.1667, 0.3333, 0.3684], ["Si", 0.3333, 0.6667, 0.3684], ["Si", 0.3333, 0.1667, 0.3684], ["Si", 0.5, 0.5, 0.3684], ["Si", 0.6667, 0.8333, 0.3684], ["Si", 0.5, 1.0, 0.3684], ["Si", 0.6667, 0.3333, 0.3684], ["Si", 0.8333, 0.6667, 0.3684], ["Si", 0.8333, 0.1667, 0.3684], ["C", 0.1667, 0.6667, 0.355], ["C", 0.3333, 0.0, 0.355], ["C", 0.1667, 0.1667, 0.355], ["C", 0.3333, 0.5, 0.355], ["C", 0.5, 0.8333, 0.355], ["C", 0.5, 0.3333, 0.355], ["C", 0.6667, 0.6667, 0.355], ["C", 0.8333, 0.0, 0.355], ["C", 0.6667, 0.1667, 0.355], ["C", 0.8333, 0.5, 0.355], ["C", 0.0, 0.8333, 0.355], ["C", 0.0, 0.3333, 0.355], ["H", 0.1667, 0.6667, 0.3323], ["H", 0.3333, 0.0, 0.3323], ["H", 0.1667, 0.1667, 0.3323], ["H", 0.3333, 0.5, 0.3323], ["H", 0.5, 0.8333, 0.3323], ["H", 0.5, 0.3333, 0.3323], ["H", 0.6667, 0.6667, 0.3323], ["H", 0.8333, 0.0, 0.3323], ["H", 0.6667, 0.1667, 0.3323], ["H", 0.8333, 0.5, 0.3323], ["H", 0.0, 0.8333, 0.3323], ["H", 0.0, 0.3333, 0.3323], ["Si", 0.0003, 0.509, 0.9964], ["Si", 0.1685, 0.8367, 0.0003], ["Si", 0.9981, 0.0035, 0.0009], ["Si", 0.1728, 0.3444, 0.9987], ["Si", 0.3363, 0.6728, 0.9999], ["Si", 0.3314, 0.1686, 0.0008], ["Si", 0.5007, 0.5022, 0.9999], ["Si", 0.6688, 0.8382, 0.0016], ["Si", 0.5003, 0.0012, 0.0015], ["Si", 0.6659, 0.3286, 0.9981], ["Si", 0.8326, 0.6676, 0.0001], ["Si", 0.8391, 0.1712, 0.9998], ["C", 0.1678, 0.6691, 0.0128], ["C", 0.3347, 0.0036, 0.0138], ["C", 0.1659, 0.1712, 0.0132], ["C", 0.3374, 0.5068, 0.0133], ["C", 0.5012, 0.8362, 0.0139], ["C", 0.5006, 0.3346, 0.0126], ["C", 0.6671, 0.6691, 0.0131], ["C", 0.8342, 0.0029, 0.0145], ["C", 0.6685, 0.1671, 0.0129], ["C", 0.8312, 0.4997, 0.0123], ["C", 0.999, 0.8352, 0.013], ["C", 0.0034, 0.342, 0.0117], ["Si", 0.1663, 0.6662, 0.053], ["Si", 0.3335, 0.0005, 0.0538], ["Si", 0.1663, 0.1677, 0.0534], ["Si", 0.3337, 0.501, 0.0534], ["Si", 0.4999, 0.8336, 0.054], ["Si", 0.5004, 0.3337, 0.0532], ["Si", 0.6668, 0.6668, 0.0535], ["Si", 0.8337, 0.0007, 0.0541], ["Si", 0.6673, 0.1673, 0.0533], ["Si", 0.8331, 0.4995, 0.0528], ["Si", 0.9995, 0.8333, 0.0534], ["Si", 0.0008, 0.3357, 0.0525], ["C", 0.1667, 0.5, 0.0668], ["C", 0.3333, 0.8333, 0.0668], ["C", 0.1667, 1.0, 0.0668], ["C", 0.3333, 0.3333, 0.0668], ["C", 0.5, 0.6667, 0.0668], ["C", 0.5, 0.1667, 0.0668], ["C", 0.6667, 0.5, 0.0668], ["C", 0.8333, 0.8333, 0.0668], ["C", 0.6667, 1.0, 0.0668], ["C", 0.8333, 0.3333, 0.0668], ["C", 0.0, 0.6667, 0.0668], ["C", 0.0, 0.1667, 0.0668], ["Si", 0.1667, 0.5, 0.107], ["Si", 0.3333, 0.8333, 0.107], ["Si", 0.1667, 1.0, 0.107], ["Si", 0.3333, 0.3333, 0.107], ["Si", 0.5, 0.6667, 0.107], ["Si", 0.5, 0.1667, 0.107], ["Si", 0.6667, 0.5, 0.107], ["Si", 0.8333, 0.8333, 0.107], ["Si", 0.6667, 1.0, 0.107], ["Si", 0.8333, 0.3333, 0.107], ["Si", 0.0, 0.6667, 0.107], ["Si", 0.0, 0.1667, 0.107], ["C", 0.1667, 0.6667, 0.1204], ["C", 0.3333, 0.0, 0.1204], ["C", 0.1667, 0.1667, 0.1204], ["C", 0.3333, 0.5, 0.1204], ["C", 0.5, 0.8333, 0.1204], ["C", 0.5, 0.3333, 0.1204], ["C", 0.6667, 0.6667, 0.1204], ["C", 0.8333, 0.0, 0.1204], ["C", 0.6667, 0.1667, 0.1204], ["C", 0.8333, 0.5, 0.1204], ["C", 0.0, 0.8333, 0.1204], ["C", 0.0, 0.3333, 0.1204], ["Si", 0.1667, 0.6667, 0.1606], ["Si", 0.3333, 0.0, 0.1606], ["Si", 0.1667, 0.1667, 0.1606], ["Si", 0.3333, 0.5, 0.1606], ["Si", 0.5, 0.8333, 0.1606], ["Si", 0.5, 0.3333, 0.1606], ["Si", 0.6667, 0.6667, 0.1606], ["Si", 0.8333, 0.0, 0.1606], ["Si", 0.6667, 0.1667, 0.1606], ["Si", 0.8333, 0.5, 0.1606], ["Si", 0.0, 0.8333, 0.1606], ["Si", 0.0, 0.3333, 0.1606], ["C", 1.0, 0.5, 0.1738], ["C", 0.1667, 0.8333, 0.1738], ["C", 0.0, 0.0, 0.1738], ["C", 0.1667, 0.3333, 0.1738], ["C", 0.3333, 0.6667, 0.1738], ["C", 0.3333, 0.1667, 0.1738], ["C", 0.5, 0.5, 0.1738], ["C", 0.6667, 0.8333, 0.1738], ["C", 0.5, 1.0, 0.1738], ["C", 0.6667, 0.3333, 0.1738], ["C", 0.8333, 0.6667, 0.1738], ["C", 0.8333, 0.1667, 0.1738], ["Si", 1.0, 0.5, 0.2141], ["Si", 0.1667, 0.8333, 0.2141], ["Si", 0.0, 0.0, 0.2141], ["Si", 0.1667, 0.3333, 0.2141], ["Si", 0.3333, 0.6667, 0.2141], ["Si", 0.3333, 0.1667, 0.2141], ["Si", 0.5, 0.5, 0.2141], ["Si", 0.6667, 0.8333, 0.2141], ["Si", 0.5, 1.0, 0.2141], ["Si", 0.6667, 0.3333, 0.2141], ["Si", 0.8333, 0.6667, 0.2141], ["Si", 0.8333, 0.1667, 0.2141], ["C", 0.1667, 0.6667, 0.2275], ["C", 0.3333, 0.0, 0.2275], ["C", 0.1667, 0.1667, 0.2275], ["C", 0.3333, 0.5, 0.2275], ["C", 0.5, 0.8333, 0.2275], ["C", 0.5, 0.3333, 0.2275], ["C", 0.6667, 0.6667, 0.2275], ["C", 0.8333, 0.0, 0.2275], ["C", 0.6667, 0.1667, 0.2275], ["C", 0.8333, 0.5, 0.2275], ["C", 0.0, 0.8333, 0.2275], ["C", 0.0, 0.3333, 0.2275], ["H", 0.1667, 0.6667, 0.2502], ["H", 0.3333, 0.0, 0.2502], ["H", 0.1667, 0.1667, 0.2502], ["H", 0.3333, 0.5, 0.2502], ["H", 0.5, 0.8333, 0.2502], ["H", 0.5, 0.3333, 0.2502], ["H", 0.6667, 0.6667, 0.2502], ["H", 0.8333, 0.0, 0.2502], ["H", 0.6667, 0.1667, 0.2502], ["H", 0.8333, 0.5, 0.2502], ["H", 0.0, 0.8333, 0.2502], ["H", 0.0, 0.3333, 0.2502], ["Ga", 0.4879, 0.2339, 0.8431], ["Ga", 0.3308, 0.8333, 0.6435], ["N", 0.0085, 0.5301, 0.7269], ["Ga", 0.2951, 0.9923, 0.7033], ["O", 0.5542, 0.7482, 0.7689], ["O", 0.8208, 0.1475, 0.6189], ["Al", 0.0122, 0.6874, 0.6403], ["Ga", 0.8127, 0.0191, 0.7231], ["O", 0.6765, 0.9299, 0.8569], ["O", 0.5097, 0.5059, 0.9645], ["O", 0.24, 0.2293, 0.7626], ["O", 0.48, 0.0259, 0.7122], ["N", 0.1367, 0.3391, 0.7105], ["Ga", 0.6017, 0.7346, 0.8403], ["Ga", 0.1584, 0.1783, 0.9496], ["O", 0.9985, 0.5349, 0.9622], ["Ga", 0.6812, 0.5323, 0.6359], ["Ga", 0.1151, 0.2893, 0.8904], ["N", 0.6554, 0.3166, 0.9614], ["O", 0.271, 0.0529, 0.8685], ["O", 0.6965, 0.5437, 0.9123], ["Al", 0.1715, 0.117, 0.8403], ["Ga", 0.7206, 0.473, 0.754], ["O", 0.8693, 0.5358, 0.6629], ["N", 0.1685, 0.8416, 0.9646], ["O", 0.9858, 0.3394, 0.6573], ["N", 0.7426, 0.7202, 0.8125], ["O", 0.6766, 0.8542, 0.9663], ["O", 0.8429, 0.1599, 0.9657], ["Ga", 0.3776, 0.3225, 0.789], ["O", 0.02, 0.8475, 0.6566], ["N", 0.4279, 0.0861, 0.9153], ["Ga", 0.8578, 0.8256, 0.6773], ["N", 0.9191, 0.9688, 0.755], ["Al", 0.6456, 0.49, 0.8755], ["O", 0.0019, 0.2981, 0.7697], ["Al", 0.1632, 0.0125, 0.6403], ["O", 0.1715, 0.0581, 0.7118], ["O", 0.3975, 0.5964, 0.8534], ["N", 0.5034, 0.5168, 0.6197], ["Ga", 0.8952, 0.5638, 0.7029], ["O", 0.5767, 0.4171, 0.7822], ["Ga", 0.3157, 0.9893, 0.9468], ["O", 0.0034, 0.5227, 0.6165], ["Ga", 0.6512, 0.0, 0.6404], ["N", 0.5019, 0.8438, 0.6621], ["O", 0.4708, 0.3281, 0.6662], ["Ga", 0.3405, 0.5205, 0.9423], ["Ga", 0.9381, 0.2223, 0.8315], ["O", 0.331, 0.6813, 0.7183], ["Ga", 0.5201, 0.6752, 0.647], ["N", 0.3321, 0.166, 0.6193], ["O", 0.4995, 0.0081, 0.6178], ["N", 0.1487, 0.1469, 0.9101], ["Ga", 0.7687, 0.8059, 0.7773], ["O", 0.1997, 0.2944, 0.8557], ["Ga", 0.7419, 0.5194, 0.8099], ["Ga", 0.0319, 0.8989, 0.7331], ["Ga", 0.6141, 0.1575, 0.9378], ["Al", 0.6084, 0.0047, 0.8311], ["O", 0.3294, 0.6793, 0.6168], ["O", 0.1699, 0.8428, 0.6165], ["Al", 0.8196, 0.006, 0.9464], ["N", 0.1975, 0.3563, 0.9628], ["N", 0.1733, 0.3532, 0.6186], ["Ga", 0.8097, 0.2535, 0.7778], ["Ga", 0.5746, 0.671, 0.7362], ["N", 0.67, 0.0289, 0.9226], ["Ga", 0.0585, 0.1583, 0.7752], ["Al", 0.2954, 0.5055, 0.7025], ["Ga", 0.3356, 0.3414, 0.6378], ["O", 0.8271, 0.6611, 0.9643], ["N", 0.8446, 0.9238, 0.9118], ["Al", 0.2533, 0.4507, 0.834], ["O", 0.329, 0.5251, 0.6648], ["Ga", 0.58, 0.4738, 0.6924], ["O", 0.3599, 0.684, 0.9646], ["Ga", 0.3604, 0.652, 0.8881], ["Ga", 0.6636, 0.4852, 0.9487], ["Ga", 0.5259, 0.841, 0.9408], ["Ga", 0.0124, 0.1913, 0.6385], ["Ga", 0.3376, 0.186, 0.8993], ["O", 0.3167, 0.9974, 0.6628], ["N", 0.3403, 0.1978, 0.8191], ["O", 0.7327, 0.6578, 0.7495], ["N", 0.6743, 0.3494, 0.6211], ["Ga", 0.6933, 0.7266, 0.9054], ["N", 0.7614, 0.1466, 0.8115], ["O", 0.2025, 0.6561, 0.7814], ["O", 0.9564, 0.6515, 0.8246], ["N", 0.7872, 0.1845, 0.7326], ["Ga", 0.4844, 0.8544, 0.7018], ["O", 0.313, 0.1532, 0.9653], ["Al", 0.0286, 0.5544, 0.8042], ["O", 0.0103, 0.9498, 0.8583], ["O", 0.9886, 0.0173, 0.9653], ["Ga", 0.6608, 0.2099, 0.7075], ["N", 0.8952, 0.0183, 0.6866], ["O", 0.661, 0.8447, 0.6185], ["O", 0.4581, 0.5113, 0.7155], ["O", 0.1617, 0.6748, 0.6581], ["O", 0.0411, 0.1347, 0.8152], ["O", 0.1905, 0.8572, 0.7337], ["O", 0.926, 0.2027, 0.8733], ["O", 0.6625, 0.1856, 0.6655], ["Ga", 0.0943, 0.1648, 0.6957], ["O", 0.8532, 0.669, 0.6161], ["Ga", 0.4981, 0.1927, 0.6426], ["Ga", 0.3906, 0.6816, 0.7914], ["O", 0.4888, 0.9905, 0.9656], ["Ga", 0.9927, 0.3479, 0.7302], ["O", 0.6385, 0.8444, 0.7167], ["N", 0.845, 0.4544, 0.7831], ["O", 0.0762, 0.4384, 0.8266], ["O", 0.498, 0.8226, 0.818], ["O", 0.1647, 0.1729, 0.6588], ["N", 0.4976, 0.6798, 0.9176], ["Ga", 0.8863, 0.77, 0.8422], ["Al", 0.3824, 0.9775, 0.8797], ["Al", 0.0175, 0.9419, 0.8976], ["O", 0.029, 0.7955, 0.9111], ["Ga", 0.772, 0.0271, 0.8892], ["O", 0.9171, 0.7495, 0.708], ["N", 0.6888, 0.407, 0.7145], ["O", 0.0143, 0.0242, 0.6172], ["O", 0.2217, 0.4729, 0.906], ["N", 0.7086, 0.6801, 0.8668], ["N", 0.6722, 0.6488, 0.6676], ["Ga", 0.1641, 0.5081, 0.6418], ["O", 0.6724, 0.4113, 0.8434], ["O", 0.3449, 0.4912, 0.8012], ["Ga", 0.8282, 0.3543, 0.6452], ["Ga", 0.0109, 0.7022, 0.9446], ["Ga", 0.1756, 0.679, 0.7412], ["O", 0.4771, 0.3337, 0.8789], ["O", 0.5187, 0.0755, 0.8526], ["O", 0.3297, 0.8013, 0.8857]]}, "structure_after_r2scan": {"lattice_angstrom": [[9.228, 5.328, 0.0], [-9.228, 5.328, 0.0], [0.0, 0.0, 47.047]], "sites_fractional": [["Si", 0.9991, 0.5022, 0.5816], ["Si", 0.1675, 0.8344, 0.5813], ["Si", 0.0021, 0.0036, 0.5823], ["Si", 0.1684, 0.3368, 0.5824], ["Si", 0.3321, 0.6677, 0.582], ["Si", 0.3332, 0.1665, 0.583], ["Si", 0.499, 0.5029, 0.5834], ["Si", 0.6666, 0.8342, 0.5837], ["Si", 0.4984, 1.0, 0.582], ["Si", 0.6674, 0.3354, 0.5837], ["Si", 0.8371, 0.6679, 0.5817], ["Si", 0.8299, 0.1622, 0.5826], ["C", 0.1662, 0.6674, 0.5685], ["C", 0.3339, 0.0004, 0.5689], ["C", 0.168, 0.1691, 0.5689], ["C", 0.334, 0.5029, 0.5689], ["C", 0.5005, 0.8345, 0.5695], ["C", 0.5006, 0.3351, 0.57], ["C", 0.6685, 0.6689, 0.5701], ["C", 0.8329, 0.9993, 0.5695], ["C", 0.6661, 0.1671, 0.5701], ["C", 0.8325, 0.4996, 0.5686], ["C", 0.0013, 0.836, 0.5691], ["C", 0.9971, 0.3322, 0.57], ["Si", 0.1666, 0.6667, 0.5287], ["Si", 0.3334, 0.0001, 0.5289], ["Si", 0.1673, 0.1673, 0.5291], ["Si", 0.3336, 0.5003, 0.529], ["Si", 0.5001, 0.8333, 0.5292], ["Si", 0.5001, 0.3338, 0.5296], ["Si", 0.6668, 0.667, 0.5294], ["Si", 0.8331, 0.9996, 0.5291], ["Si", 0.6666, 0.167, 0.5293], ["Si", 0.8326, 0.4994, 0.5288], ["Si", 0.0002, 0.8339, 0.5289], ["Si", 0.9991, 0.3326, 0.5293], ["C", 0.1667, 0.5, 0.5157], ["C", 0.3333, 0.8333, 0.5157], ["C", 0.1667, 1.0, 0.5157], ["C", 0.3333, 0.3333, 0.5157], ["C", 0.5, 0.6667, 0.5157], ["C", 0.5, 0.1667, 0.5157], ["C", 0.6667, 0.5, 0.5157], ["C", 0.8333, 0.8333, 0.5157], ["C", 0.6667, 1.0, 0.5157], ["C", 0.8333, 0.3333, 0.5157], ["C", 0.0, 0.6667, 0.5157], ["C", 0.0, 0.1667, 0.5157], ["Si", 0.1667, 0.5, 0.4754], ["Si", 0.3333, 0.8333, 0.4754], ["Si", 0.1667, 1.0, 0.4754], ["Si", 0.3333, 0.3333, 0.4754], ["Si", 0.5, 0.6667, 0.4754], ["Si", 0.5, 0.1667, 0.4754], ["Si", 0.6667, 0.5, 0.4754], ["Si", 0.8333, 0.8333, 0.4754], ["Si", 0.6667, 1.0, 0.4754], ["Si", 0.8333, 0.3333, 0.4754], ["Si", 0.0, 0.6667, 0.4754], ["Si", 0.0, 0.1667, 0.4754], ["C", 0.1667, 0.6667, 0.462], ["C", 0.3333, 0.0, 0.462], ["C", 0.1667, 0.1667, 0.462], ["C", 0.3333, 0.5, 0.462], ["C", 0.5, 0.8333, 0.462], ["C", 0.5, 0.3333, 0.462], ["C", 0.6667, 0.6667, 0.462], ["C", 0.8333, 0.0, 0.462], ["C", 0.6667, 0.1667, 0.462], ["C", 0.8333, 0.5, 0.462], ["C", 0.0, 0.8333, 0.462], ["C", 0.0, 0.3333, 0.462], ["Si", 0.1667, 0.6667, 0.4219], ["Si", 0.3333, 0.0, 0.4219], ["Si", 0.1667, 0.1667, 0.4219], ["Si", 0.3333, 0.5, 0.4219], ["Si", 0.5, 0.8333, 0.4219], ["Si", 0.5, 0.3333, 0.4219], ["Si", 0.6667, 0.6667, 0.4219], ["Si", 0.8333, 0.0, 0.4219], ["Si", 0.6667, 0.1667, 0.4219], ["Si", 0.8333, 0.5, 0.4219], ["Si", 0.0, 0.8333, 0.4219], ["Si", 0.0, 0.3333, 0.4219], ["C", 1.0, 0.5, 0.4087], ["C", 0.1667, 0.8333, 0.4087], ["C", 0.0, 0.0, 0.4087], ["C", 0.1667, 0.3333, 0.4087], ["C", 0.3333, 0.6667, 0.4087], ["C", 0.3333, 0.1667, 0.4087], ["C", 0.5, 0.5, 0.4087], ["C", 0.6667, 0.8333, 0.4087], ["C", 0.5, 1.0, 0.4087], ["C", 0.6667, 0.3333, 0.4087], ["C", 0.8333, 0.6667, 0.4087], ["C", 0.8333, 0.1667, 0.4087], ["Si", 1.0, 0.5, 0.3684], ["Si", 0.1667, 0.8333, 0.3684], ["Si", 0.0, 0.0, 0.3684], ["Si", 0.1667, 0.3333, 0.3684], ["Si", 0.3333, 0.6667, 0.3684], ["Si", 0.3333, 0.1667, 0.3684], ["Si", 0.5, 0.5, 0.3684], ["Si", 0.6667, 0.8333, 0.3684], ["Si", 0.5, 1.0, 0.3684], ["Si", 0.6667, 0.3333, 0.3684], ["Si", 0.8333, 0.6667, 0.3684], ["Si", 0.8333, 0.1667, 0.3684], ["C", 0.1667, 0.6667, 0.355], ["C", 0.3333, 0.0, 0.355], ["C", 0.1667, 0.1667, 0.355], ["C", 0.3333, 0.5, 0.355], ["C", 0.5, 0.8333, 0.355], ["C", 0.5, 0.3333, 0.355], ["C", 0.6667, 0.6667, 0.355], ["C", 0.8333, 0.0, 0.355], ["C", 0.6667, 0.1667, 0.355], ["C", 0.8333, 0.5, 0.355], ["C", 0.0, 0.8333, 0.355], ["C", 0.0, 0.3333, 0.355], ["H", 0.1667, 0.6667, 0.3323], ["H", 0.3333, 0.0, 0.3323], ["H", 0.1667, 0.1667, 0.3323], ["H", 0.3333, 0.5, 0.3323], ["H", 0.5, 0.8333, 0.3323], ["H", 0.5, 0.3333, 0.3323], ["H", 0.6667, 0.6667, 0.3323], ["H", 0.8333, 0.0, 0.3323], ["H", 0.6667, 0.1667, 0.3323], ["H", 0.8333, 0.5, 0.3323], ["H", 0.0, 0.8333, 0.3323], ["H", 0.0, 0.3333, 0.3323], ["Si", 0.999, 0.5036, 0.9969], ["Si", 0.1664, 0.8321, 0.0003], ["Si", 0.996, 0.9985, 0.001], ["Si", 0.1711, 0.3385, 0.9987], ["Si", 0.335, 0.6678, 0.9999], ["Si", 0.3301, 0.1642, 0.0009], ["Si", 0.4997, 0.4978, 0.0001], ["Si", 0.6671, 0.8333, 0.0017], ["Si", 0.499, 0.9967, 0.0017], ["Si", 0.6647, 0.3233, 0.9984], ["Si", 0.831, 0.6627, 0.0001], ["Si", 0.8369, 0.1658, 0.9996], ["C", 0.167, 0.6653, 0.0128], ["C", 0.3334, 0.9996, 0.0139], ["C", 0.1644, 0.1664, 0.0133], ["C", 0.3357, 0.5021, 0.0132], ["C", 0.4997, 0.8319, 0.014], ["C", 0.4995, 0.3305, 0.0127], ["C", 0.6661, 0.6652, 0.0132], ["C", 0.8327, 0.9987, 0.0146], ["C", 0.6677, 0.1626, 0.0131], ["C", 0.8302, 0.4956, 0.0125], ["C", 0.9975, 0.8311, 0.013], ["C", 0.0016, 0.3368, 0.0115], ["Si", 0.1664, 0.6656, 0.053], ["Si", 0.3333, 0.9999, 0.0538], ["Si", 0.166, 0.1668, 0.0534], ["Si", 0.3334, 0.5003, 0.0533], ["Si", 0.4997, 0.8328, 0.0539], ["Si", 0.5001, 0.3329, 0.0532], ["Si", 0.6666, 0.6662, 0.0535], ["Si", 0.8333, 0.9999, 0.054], ["Si", 0.6672, 0.1664, 0.0534], ["Si", 0.8327, 0.4987, 0.0528], ["Si", 0.9991, 0.8325, 0.0534], ["Si", 0.0004, 0.3347, 0.0525], ["C", 0.1667, 0.5, 0.0668], ["C", 0.3333, 0.8333, 0.0668], ["C", 0.1667, 1.0, 0.0668], ["C", 0.3333, 0.3333, 0.0668], ["C", 0.5, 0.6667, 0.0668], ["C", 0.5, 0.1667, 0.0668], ["C", 0.6667, 0.5, 0.0668], ["C", 0.8333, 0.8333, 0.0668], ["C", 0.6667, 1.0, 0.0668], ["C", 0.8333, 0.3333, 0.0668], ["C", 0.0, 0.6667, 0.0668], ["C", 0.0, 0.1667, 0.0668], ["Si", 0.1667, 0.5, 0.107], ["Si", 0.3333, 0.8333, 0.107], ["Si", 0.1667, 1.0, 0.107], ["Si", 0.3333, 0.3333, 0.107], ["Si", 0.5, 0.6667, 0.107], ["Si", 0.5, 0.1667, 0.107], ["Si", 0.6667, 0.5, 0.107], ["Si", 0.8333, 0.8333, 0.107], ["Si", 0.6667, 1.0, 0.107], ["Si", 0.8333, 0.3333, 0.107], ["Si", 0.0, 0.6667, 0.107], ["Si", 0.0, 0.1667, 0.107], ["C", 0.1667, 0.6667, 0.1204], ["C", 0.3333, 0.0, 0.1204], ["C", 0.1667, 0.1667, 0.1204], ["C", 0.3333, 0.5, 0.1204], ["C", 0.5, 0.8333, 0.1204], ["C", 0.5, 0.3333, 0.1204], ["C", 0.6667, 0.6667, 0.1204], ["C", 0.8333, 0.0, 0.1204], ["C", 0.6667, 0.1667, 0.1204], ["C", 0.8333, 0.5, 0.1204], ["C", 0.0, 0.8333, 0.1204], ["C", 0.0, 0.3333, 0.1204], ["Si", 0.1667, 0.6667, 0.1606], ["Si", 0.3333, 0.0, 0.1606], ["Si", 0.1667, 0.1667, 0.1606], ["Si", 0.3333, 0.5, 0.1606], ["Si", 0.5, 0.8333, 0.1606], ["Si", 0.5, 0.3333, 0.1606], ["Si", 0.6667, 0.6667, 0.1606], ["Si", 0.8333, 0.0, 0.1606], ["Si", 0.6667, 0.1667, 0.1606], ["Si", 0.8333, 0.5, 0.1606], ["Si", 0.0, 0.8333, 0.1606], ["Si", 0.0, 0.3333, 0.1606], ["C", 1.0, 0.5, 0.1738], ["C", 0.1667, 0.8333, 0.1738], ["C", 0.0, 0.0, 0.1738], ["C", 0.1667, 0.3333, 0.1738], ["C", 0.3333, 0.6667, 0.1738], ["C", 0.3333, 0.1667, 0.1738], ["C", 0.5, 0.5, 0.1738], ["C", 0.6667, 0.8333, 0.1738], ["C", 0.5, 1.0, 0.1738], ["C", 0.6667, 0.3333, 0.1738], ["C", 0.8333, 0.6667, 0.1738], ["C", 0.8333, 0.1667, 0.1738], ["Si", 1.0, 0.5, 0.2141], ["Si", 0.1667, 0.8333, 0.2141], ["Si", 0.0, 0.0, 0.2141], ["Si", 0.1667, 0.3333, 0.2141], ["Si", 0.3333, 0.6667, 0.2141], ["Si", 0.3333, 0.1667, 0.2141], ["Si", 0.5, 0.5, 0.2141], ["Si", 0.6667, 0.8333, 0.2141], ["Si", 0.5, 1.0, 0.2141], ["Si", 0.6667, 0.3333, 0.2141], ["Si", 0.8333, 0.6667, 0.2141], ["Si", 0.8333, 0.1667, 0.2141], ["C", 0.1667, 0.6667, 0.2275], ["C", 0.3333, 0.0, 0.2275], ["C", 0.1667, 0.1667, 0.2275], ["C", 0.3333, 0.5, 0.2275], ["C", 0.5, 0.8333, 0.2275], ["C", 0.5, 0.3333, 0.2275], ["C", 0.6667, 0.6667, 0.2275], ["C", 0.8333, 0.0, 0.2275], ["C", 0.6667, 0.1667, 0.2275], ["C", 0.8333, 0.5, 0.2275], ["C", 0.0, 0.8333, 0.2275], ["C", 0.0, 0.3333, 0.2275], ["H", 0.1667, 0.6667, 0.2502], ["H", 0.3333, 0.0, 0.2502], ["H", 0.1667, 0.1667, 0.2502], ["H", 0.3333, 0.5, 0.2502], ["H", 0.5, 0.8333, 0.2502], ["H", 0.5, 0.3333, 0.2502], ["H", 0.6667, 0.6667, 0.2502], ["H", 0.8333, 0.0, 0.2502], ["H", 0.6667, 0.1667, 0.2502], ["H", 0.8333, 0.5, 0.2502], ["H", 0.0, 0.8333, 0.2502], ["H", 0.0, 0.3333, 0.2502], ["Ga", 0.4804, 0.2106, 0.8432], ["Ga", 0.3279, 0.8219, 0.6436], ["N", 0.0007, 0.506, 0.7275], ["Ga", 0.2877, 0.9694, 0.7033], ["O", 0.5469, 0.7175, 0.7692], ["O", 0.8192, 0.143, 0.619], ["Al", 0.0077, 0.6739, 0.6405], ["Ga", 0.8053, 0.9953, 0.724], ["O", 0.6668, 0.9049, 0.8572], ["O", 0.5091, 0.4992, 0.9647], ["O", 0.2301, 0.1973, 0.7626], ["O", 0.4737, 0.0049, 0.7121], ["N", 0.1308, 0.3169, 0.7111], ["Ga", 0.5946, 0.7105, 0.8401], ["Ga", 0.1547, 0.1679, 0.9495], ["O", 0.998, 0.5261, 0.9626], ["Ga", 0.6775, 0.5199, 0.636], ["Ga", 0.1077, 0.2686, 0.8901], ["N", 0.654, 0.3073, 0.9616], ["O", 0.2641, 0.0315, 0.869], ["O", 0.6854, 0.5232, 0.9122], ["Al", 0.1635, 0.091, 0.8405], ["Ga", 0.7129, 0.445, 0.7541], ["O", 0.8656, 0.5197, 0.6629], ["N", 0.1649, 0.8353, 0.9645], ["O", 0.9838, 0.3281, 0.6576], ["N", 0.7349, 0.6913, 0.8126], ["O", 0.6727, 0.8452, 0.9665], ["O", 0.8371, 0.1495, 0.9654], ["Ga", 0.3689, 0.2932, 0.7888], ["O", 0.0155, 0.8339, 0.6568], ["N", 0.4253, 0.0731, 0.9154], ["Ga", 0.8528, 0.8071, 0.6778], ["N", 0.9103, 0.9412, 0.7554], ["Al", 0.6368, 0.4684, 0.8755], ["O", 0.9948, 0.2695, 0.7699], ["Al", 0.1583, 0.999, 0.6402], ["O", 0.1625, 0.0331, 0.7114], ["O", 0.3888, 0.5731, 0.8532], ["N", 0.5006, 0.5077, 0.6201], ["Ga", 0.8901, 0.5415, 0.7029], ["O", 0.5684, 0.3859, 0.7822], ["Ga", 0.3165, 0.9826, 0.9475], ["O", 0.0006, 0.5138, 0.6167], ["Ga", 0.6468, 0.9905, 0.6413], ["N", 0.4973, 0.8292, 0.6624], ["O", 0.4684, 0.3132, 0.6658], ["Ga", 0.3377, 0.5092, 0.9425], ["Ga", 0.9299, 0.1964, 0.8314], ["O", 0.3248, 0.6584, 0.7186], ["Ga", 0.5171, 0.6626, 0.6475], ["N", 0.3279, 0.1567, 0.6194], ["O", 0.497, 0.001, 0.6181], ["N", 0.1412, 0.1278, 0.9103], ["Ga", 0.7595, 0.7761, 0.7773], ["O", 0.1909, 0.2686, 0.8555], ["Ga", 0.735, 0.4921, 0.81], ["Ga", 0.0253, 0.8753, 0.7332], ["Ga", 0.6135, 0.1461, 0.9383], ["Al", 0.5996, 0.9794, 0.8312], ["O", 0.3259, 0.6705, 0.617], ["O", 0.166, 0.8346, 0.6167], ["Al", 0.8152, 0.9942, 0.9463], ["N", 0.1969, 0.3464, 0.9627], ["N", 0.1713, 0.3442, 0.6188], ["Ga", 0.8022, 0.2262, 0.7776], ["Ga", 0.5685, 0.6461, 0.7359], ["N", 0.6654, 0.0141, 0.9226], ["Ga", 0.0489, 0.1279, 0.7755], ["Al", 0.2893, 0.4831, 0.7025], ["Ga", 0.3323, 0.3303, 0.6379], ["O", 0.8241, 0.6515, 0.9644], ["N", 0.8372, 0.9051, 0.9121], ["Al", 0.2458, 0.4251, 0.834], ["O", 0.3244, 0.5091, 0.665], ["Ga", 0.5774, 0.4542, 0.6924], ["O", 0.3581, 0.6757, 0.9645], ["Ga", 0.3528, 0.6311, 0.8879], ["Ga", 0.6607, 0.4749, 0.9492], ["Ga", 0.5212, 0.8265, 0.9405], ["Ga", 0.0115, 0.1822, 0.6384], ["Ga", 0.33, 0.1677, 0.8991], ["O", 0.3127, 0.983, 0.6628], ["N", 0.3316, 0.1702, 0.8191], ["O", 0.7241, 0.6294, 0.7496], ["N", 0.6709, 0.3385, 0.6213], ["Ga", 0.686, 0.7079, 0.9053], ["N", 0.7527, 0.1206, 0.8115], ["O", 0.1952, 0.6301, 0.7816], ["O", 0.9504, 0.626, 0.8249], ["N", 0.7794, 0.1609, 0.7332], ["Ga", 0.4774, 0.8328, 0.7022], ["O", 0.3105, 0.1456, 0.9655], ["Al", 0.0209, 0.5285, 0.8044], ["O", 0.0028, 0.9248, 0.8585], ["O", 0.9848, 0.0102, 0.9655], ["Ga", 0.6559, 0.1875, 0.7075], ["N", 0.8878, 0.998, 0.6876], ["O", 0.6609, 0.84, 0.6189], ["O", 0.4513, 0.4872, 0.7152], ["O", 0.1587, 0.6637, 0.6584], ["O", 0.0316, 0.1062, 0.8154], ["O", 0.1843, 0.8336, 0.7338], ["O", 0.9186, 0.1804, 0.8732], ["O", 0.6608, 0.1663, 0.6651], ["Ga", 0.0873, 0.1428, 0.6959], ["O", 0.8496, 0.6589, 0.6165], ["Ga", 0.4937, 0.1791, 0.6417], ["Ga", 0.3834, 0.6535, 0.7915], ["O", 0.4872, 0.9845, 0.9659], ["Ga", 0.9866, 0.3246, 0.7309], ["O", 0.6297, 0.8219, 0.7175], ["N", 0.8376, 0.4275, 0.7832], ["O", 0.0689, 0.4124, 0.8265], ["O", 0.4916, 0.7979, 0.8176], ["O", 0.1589, 0.1588, 0.659], ["N", 0.4914, 0.6636, 0.9174], ["Ga", 0.8784, 0.744, 0.8425], ["Al", 0.377, 0.9586, 0.8805], ["Al", 0.0091, 0.9211, 0.8979], ["O", 0.019, 0.7737, 0.9109], ["Ga", 0.7637, 0.0066, 0.8891], ["O", 0.9118, 0.7267, 0.708], ["N", 0.6841, 0.3837, 0.7143], ["O", 0.0112, 0.0154, 0.6172], ["O", 0.2151, 0.4527, 0.9054], ["N", 0.7011, 0.6587, 0.8669], ["N", 0.6668, 0.632, 0.6681], ["Ga", 0.1617, 0.4976, 0.642], ["O", 0.6653, 0.3881, 0.8438], ["O", 0.3373, 0.463, 0.8012], ["Ga", 0.825, 0.3391, 0.6446], ["Ga", 0.0092, 0.691, 0.945], ["Ga", 0.1695, 0.6552, 0.7414], ["O", 0.4664, 0.3147, 0.8781], ["O", 0.5115, 0.0525, 0.8529], ["O", 0.3234, 0.782, 0.8866]]}, "definitions": "The barrier for holes is the channel's valence edge less the insulator's, and that for electrons is the insulator's conduction edge less the channel's. By our own rule, the glass's valence edge passes over one filled level for every 20 anions, which in oxides usually puts it 0.2 to 0.7 eV under the highest, and with nitrogen can put it further. Its conduction edge passes over up to as many empty levels that are spread over fewer than ten atoms.", "run_times": ["r²SCAN and HSE06 on the channel's crystal (8 atoms): 8 s on 16 vCPUs (Intel Xeon).", "melt, quench and vibrations of the glass with PET-MAD, 6 runs (129 atoms): 1,604 to 1,886 s each on 4 vCPUs (Intel Xeon).", "r²SCAN relaxation of the glass in the DFT code, 6 runs (129 atoms): 150 to 509 s each on 16 vCPUs (Intel Xeon).", "levels of the glass in the DFT code, once with HSE06 and twice with dielectric-dependent PBE0, 6 runs (129 atoms): 658 to 970 s each on 16 vCPUs (Intel Xeon).", "melt and quench of the insulator on the channel with PET-MAD, 10 runs (305 atoms): 667 to 1,533 s each on 16 vCPUs (AMD EPYC, Intel Xeon).", "r²SCAN relaxation of the stack in the DFT code, 10 runs (401 atoms): 176 to 958 s each on 16 vCPUs (Intel Xeon)."]}